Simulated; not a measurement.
{"formula": "PaSiB", "space_group": "P-6m2", "property": "relaxed structure and formation energy", "method": {"name": "r²SCAN", "program": "dft", "known_error": "On compounds of Pa to Cm in our tests, with or without rVV10, it missed over 50 measured formation enthalpies by 0.07 to 0.08 eV per atom and 147 volumes by 2.2% on average. Its competing phases and elements may have used any of our builds. Put on one zero, their energies agreed within 0.13 meV per atom in nine of ten, but about one magnetic run in fifty ended in another state."}, "notes": ["A learned potential took the relaxation's first steps, and DFT finished it. No distortion of lower symmetry was looked for, except any that an order of spins or orbitals brings, so the crystal may be unstable against one.", "The values with spin–orbit coupling rest on a further run, with no atom moved. All the others leave it out. With Pa to Cm we haven't tested the coupling's effect on the formation energy against measurement, and it can differ much between functionals and between programs.", "The hull is built from a list of measured and predicted phases of these elements, in the same method. Most of those were relaxed by a learned potential and then loosely by DFT, which in a few left the potential's cell as it was.", "In our tests the cohesive energies of Th to Cm missed by up to 1 eV per atom.", "The states at the Fermi level are averaged over about 0.1 eV.", "Our list of phases has no other structure of this formula, so none was compared.", "Few compounds of Pa have been made, so a missing competing phase is likelier than usual.", "Protactinium has no stable isotope, so this crystal is radioactive.", "DFT can miss strong correlation in the 5f bands of protactinium, so the real states at the Fermi level may be quite different."], "values": {"formation_energy_eV_per_atom": -0.594, "energy_above_hull_meV_per_atom": 13, "cohesive_energy_eV_per_atom": 6.34, "band_gap_eV": 0.0, "states_at_fermi_level_per_eV_per_atom": 0.43, "unenhanced_sommerfeld_coefficient_mJ_per_K2_per_mol_of_atoms": 1.01, "density_g_per_cm3": 9.88, "volume_Å3_per_atom": 15.12, "magnetic_order": "none", "formation_energy_with_spin_orbit_eV_per_atom": -0.606, "band_gap_with_spin_orbit_eV": 0.0, "states_at_fermi_level_with_spin_orbit_per_eV_per_atom": 0.45, "dimensions_of_bonding": 3, "is_polar": false, "nearest_neighbours_Å": {"Si–B": 2.03, "Pa–Si": 2.93}, "neighbours": {"Pa": "6 Si at 2.93 Å, 6 B at 2.93 Å and 6 Pa at 3.52 Å [PaB₆ trigonal prism]", "Si": "3 B at 2.03 Å and 6 Pa at 2.93 Å [SiB₃ trigonal plane]", "B": "3 Si at 2.03 Å and 6 Pa at 2.93 Å [BSi₃Pa₆ tricapped trigonal prism]"}, "shortest_distances_of_other_pairs_Å": {"Si–Si": 3.52}, "lowest_mixture_of_other_formulas": [{"formula": "PaB2", "space_group": "P6/mmm", "share_of_atoms": 0.5, "formation_energy_eV_per_atom": -0.692, "structure_is_by_analogy": true}, {"formula": "PaSi2", "space_group": "P6/mmm", "share_of_atoms": 0.5, "formation_energy_eV_per_atom": -0.523, "structure_is_by_analogy": true}], "energy_above_that_mixture_meV_per_atom": 13}, "structure": {"cell": {"a": 3.522, "c": 4.223}, "sites": [["Pa", "1a", 0, 0, 0], ["Si", "1d", "1/3", "2/3", 0.5], ["B", "1f", "2/3", "1/3", 0.5]], "relaxed_in": "r²SCAN", "before_relaxation": {"source": "a calculated one from the Open Quantum Materials Database", "space_group": "P-6m2", "cell": {"a": 3.528, "c": 4.218}, "sites": [["Pa", "1a", 0, 0, 0], ["Si", "1d", "1/3", "2/3", 0.5], ["B", "1f", "2/3", "1/3", 0.5]]}}, "notes_on_the_results": {"notes": ["The formation energy is relative to tetragonal Pa, diamond Si and α-rhombohedral B.", "No lower state came from starting with parallel or opposed spins."]}, "run_times": {"relaxation_and_ground_state": ["The learned potential PET-MAD, first guess at the structure, which DFT may not use (3 atoms): 17 s on 4 vCPUs (AMD EPYC).", "r²SCAN single point, 9 runs: from 3 s (3 atoms, 900 k-points, light settings) to 7 s (6 atoms, 500 k-points, spin-polarised, light settings) on 4 vCPUs (AMD EPYC), summing to 42 s.", "r²SCAN relaxation (3 atoms, 1,089 k-points, 5 steps): 5 s on 4 vCPUs (AMD EPYC).", "r²SCAN relaxation (3 atoms, 5,776 k-points, 5 steps): 8 s on 16 vCPUs (Intel Xeon).", "r²SCAN single point with band energies (3 atoms, 1,089 k-points, bands at 380 k-points): 4 s on 4 vCPUs (AMD EPYC).", "r²SCAN single point with density of states (3 atoms, 3,584 k-points): 7 s on 4 vCPUs (AMD EPYC).", "r²SCAN+SOC single point with density of states (3 atoms, 3,584 k-points): 6 s on 16 vCPUs (AMD EPYC).", "Together these used 8.7 vCPU-minutes."]}}